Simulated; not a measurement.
{"formula": "SrCaO2", "space_group": "P4/mmm", "property": "orbital make-up of the electronic states", "method": {"name": "r²SCAN, with Löwdin's projections of the states", "program": "our DFT code", "known_error": "In our tests on 61 crystals, our DFT code and VASP agreed within 0.05 eV on a centre and 1 point on a share nine times in ten, but another choice of orbitals often changes a share by 10 to 60% of itself, and typically moves a centre by 0.1 eV, or by 0.3 for an early metal's d and 0.7 for a metal's p."}, "notes": ["Our DFT code projects the states on free atoms' orbitals, made orthogonal by Löwdin's method, and our own script averages over energy, so counts and shares are approximate.", "A shell's centre is the mean energy of the middle 80% of its filled states, over all its element's atoms, and its marks are the means around their 10% and 90% points. Its count includes its share of the bonds, so a formally empty shell has one too.", "What a shell has below the lowest energy that is counted, as in the 2s bands of N, O and F, is left out, so its count can be short.", "Energies are from the valence-band top, and states are counted down to −12 eV. A shell may have gaps between its marks, so its centre is a mean and needn't be a level. Weight in a distant band can pull a mark far out, and the centre too.", "The shares of the highest filled and the lowest empty state are means over any states that are degenerate with them. Those within 0.3 eV can differ, since a flatter band nearby can outweigh that state.", "The rest of the states lies in shells that aren't named, such as most elements' outer s, or in no orbital, as between the atoms. Most metals' empty p shells aren't projected on, so their neighbours' counts and shares take in part of that weight.", "The empty d shells of Sr and Ca are projected on for the shares, and not for the counts.", "The d shells of Sr and Ca are wide enough to take in part of the neighbours' states, so their weight in the filled states can be too high.", "The remaining notes are on the crystal's structure and ground state.", "The gap in r²SCAN is typically 20 to 30% too narrow, by our tests."], "caution": "The crystal's structure or ground state is in some doubt; see the notes after the results.", "structure": {"cell": {"a": 3.534, "c": 4.993}, "sites": [["Sr", "1a", 0, 0, 0], ["Ca", "1d", 0.5, 0.5, 0.5], ["O", "1b", 0, 0, 0.5], ["O", "1c", 0.5, 0.5, 0]], "relaxed_in": "r²SCAN", "starting_structure": "a calculated one from the Materials Project"}, "values": {"filled_shells": {"O 2p": {"electrons_per_atom": 5.4, "centre_eV": -1.0, "lower_mark_eV": -1.8, "upper_mark_eV": -0.3}}, "shares_within_0.3_eV_of_the_valence_band_top_percent": {"O 2p": 91, "Sr 4d": 3, "Ca 3d": 2, "the rest": 4}, "shares_within_0.3_eV_of_the_conduction_band_bottom_percent": {"Ca 3d": 53, "Sr 4d": 45, "O 2p": 1, "the rest": 1}, "shares_of_the_highest_filled_state_percent": {"O 2p": 97, "the rest": 3}, "shares_of_the_lowest_empty_state_percent": {"Ca 3d": 54, "Sr 4d": 46}}, "ground_state": {"method": "r²SCAN", "program": "our DFT code", "energy_above_hull_meV_per_atom": 54, "magnetic_order": "none"}, "notes_on_the_results": {"notes": ["The remaining notes are on the crystal's structure and ground state.", "Another structure of this formula, one from Alexandria in space group R-3m, lies 26 meV per atom below the crystal."]}, "run_times": {"this_property": ["Our DFT code, r²SCAN single point with density of states, 2 runs (4 atoms, 245 k-points, 2,816-point k-mesh for the density of states): 10 s each on 4 vCPUs (AMD EPYC).", "Of these, the runs added for the analysis of the shells (methods run: r²SCAN) used 40 vCPU-seconds.", "Of these, the runs added for the analysis of the band edges (methods run: r²SCAN) used 40 vCPU-seconds.", "A calculation may also rest on runs that weren't added for it."]}}